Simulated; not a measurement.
{"formula": "C6H4Cl2N2NiS", "space_group": "Pmma", "property": "infrared spectrum", "method": {"name": "r²SCAN+rVV10, from the harmonic vibrations at Γ and the Born charges, with those charges from Berry phases, and with the electronic permittivity in HSE06", "program": "dft", "known_error": "In our tests of r²SCAN on 200 measured infrared and Raman lines of 41 crystals, half of the frequencies were within 1.6% and nine in ten within 7%, soft ones worst, but no intensity was compared with a measurement; none of those tests was on a magnet."}, "notes": ["In our tests HSE06's electronic permittivity was 5% below the measured one in MnO, and 7 to 25% below PBEsol+U's in four oxides.", "By symmetry, the optical modes are 15Ag + 7B1g + 15B2g + 8B3g, seen in Raman spectra alone; 16B1u + 8B2u + 16B3u, seen in infrared spectra alone; and 8Au, seen in neither.", "Only a few kinds of bond are examined in naming a mode's motion, so it may also stretch others.", "The lines are at their harmonic, transverse frequencies. Stability away from Γ wasn't calculated. Intensities are areas, averaged over directions and for a mole of the formula as it's written. A relative one has the largest as 100, and is null where symmetry forbids the line. Brackets give the direction of the field that is absorbed. Only the main shares of the kinetic energy are given.", "Harmonic stretches of bonds to H lie several per cent above the real ones.", "The remaining notes are on the crystal's structure and ground state.", "Without a U, the gap in r²SCAN+rVV10 of a compound with moments on an open d shell can be several times too narrow.", "r²SCAN+rVV10 can choose the wrong magnetic order, or give one to a crystal that really has none."], "caution": "Some of these results are doubtful; see the notes after them.", "structure": {"cell": {"a": 12.598, "b": 3.53, "c": 8.707}, "sites": [["Ni", "2a", 0, 0, 0], ["C", "4i", 0.1361, 0, 0.3741], ["C", "4i", 0.1929, 0, 0.2347], ["C", "4i", 0.1937, 0, 0.5074], ["N", "4i", 0.1527, 0, 0.0908], ["H", "4i", 0.0505, 0, 0.3731], ["H", "4i", 0.1525, 0, 0.6166], ["S", "2e", 0.25, 0, 0.9691], ["Cl", "4j", 0.0516, 0.5, 0.8269]], "relaxed_in": "r²SCAN+rVV10", "starting_structure": "a measured one from the Crystallography Open Database"}, "values": {"infrared_active_lines": 40, "strongest_line_cm-1": 218, "its_intensity_km_per_mol": 199, "total_intensity_km_per_mol": 1028, "highest_polar_longitudinal_frequency_cm-1": 3228, "lines": [{"frequency_cm-1": 18, "symmetry": "Au", "relative_intensity": null, "raman_active": false, "kinetic_energy": "Cl 34%, Ni 31%, C 22%"}, {"frequency_cm-1": 37, "symmetry": "B3g", "relative_intensity": null, "raman_active": true, "kinetic_energy": "C 63%, S 28%", "motion": "turns C₆H₄N₂S groups"}, {"frequency_cm-1": 44, "symmetry": "B2u (∥ b)", "relative_intensity": 0, "raman_active": false, "kinetic_energy": "C 53%, S 35%", "motion": "turns C₆H₄N₂S groups"}, {"frequency_cm-1": 64, "symmetry": "B3u (∥ a)", "relative_intensity": 0, "raman_active": false, "kinetic_energy": "Cl 32%, Ni 29%, C 29%"}, {"frequency_cm-1": 86, "symmetry": "B3g", "relative_intensity": null, "raman_active": true, "kinetic_energy": "S 50%, C 30%, N 18%", "motion": "shifts C₆H₄N₂S groups"}, {"frequency_cm-1": 93, "symmetry": "Ag", "relative_intensity": null, "raman_active": true, "kinetic_energy": "C 43%, S 21%, Cl 17%", "motion": "shifts C₆H₄N₂S groups"}, {"frequency_cm-1": 105, "symmetry": "B1g", "relative_intensity": null, "raman_active": true, "kinetic_energy": "C 68%, H 18%", "motion": "turns C₆H₄N₂S groups"}, {"frequency_cm-1": 112, "symmetry": "B2g", "relative_intensity": null, "raman_active": true, "kinetic_energy": "C 82%"}, {"frequency_cm-1": 129, "symmetry": "B1u (∥ c)", "relative_intensity": 0, "raman_active": false, "kinetic_energy": "Cl 66%, Ni 23%"}, {"frequency_cm-1": 133, "symmetry": "B2u (∥ b)", "relative_intensity": 6, "raman_active": false, "kinetic_energy": "S 38%, Ni 21%, Cl 21%"}, {"frequency_cm-1": 151, "symmetry": "Au", "relative_intensity": null, "raman_active": false, "kinetic_energy": "C 52%, Ni 21%"}, {"frequency_cm-1": 151, "symmetry": "B2g", "relative_intensity": null, "raman_active": true, "kinetic_energy": "Cl 92%"}, {"frequency_cm-1": 151, "symmetry": "B3u (∥ a)", "relative_intensity": 0, "raman_active": false, "kinetic_energy": "C 36%, Cl 26%, Ni 23%"}, {"frequency_cm-1": 159, "symmetry": "Ag", "relative_intensity": null, "raman_active": true, "kinetic_energy": "Cl 84%"}, {"frequency_cm-1": 166, "symmetry": "B3g", "relative_intensity": null, "raman_active": true, "kinetic_energy": "Cl 96%"}, {"frequency_cm-1": 169, "symmetry": "B1g", "relative_intensity": null, "raman_active": true, "kinetic_energy": "Cl 96%"}, {"frequency_cm-1": 171, "symmetry": "B1u (∥ c)", "relative_intensity": 3, "raman_active": false, "kinetic_energy": "Cl 38%, Ni 23%, C 20%"}, {"frequency_cm-1": 174, "symmetry": "B2g", "relative_intensity": null, "raman_active": true, "kinetic_energy": "S 43%, N 24%, C 20%"}, {"frequency_cm-1": 176, "symmetry": "B3g", "relative_intensity": null, "raman_active": true, "kinetic_energy": "C 68%", "motion": "bends C₆H₄N₂S groups"}, {"frequency_cm-1": 180, "symmetry": "B2u (∥ b)", "relative_intensity": 4, "raman_active": false, "kinetic_energy": "C 71%", "motion": "bends C₆H₄N₂S groups"}, {"frequency_cm-1": 186, "symmetry": "B3u (∥ a)", "relative_intensity": 28, "raman_active": false, "kinetic_energy": "Cl 72%"}, {"frequency_cm-1": 217, "symmetry": "Au", "relative_intensity": null, "raman_active": false, "kinetic_energy": "Cl 54%, Ni 44%"}, {"frequency_cm-1": 218, "symmetry": "B1u (∥ c)", "relative_intensity": 8, "raman_active": false, "kinetic_energy": "Ni 69%, Cl 30%"}, {"frequency_cm-1": 218, "symmetry": "B2u (∥ b)", "relative_intensity": 100, "raman_active": false, "kinetic_energy": "Ni 50%, Cl 50%"}, {"frequency_cm-1": 233, "symmetry": "B3u (∥ a)", "relative_intensity": 5, "raman_active": false, "kinetic_energy": "Ni 56%, Cl 18%"}, {"frequency_cm-1": 238, "symmetry": "Ag", "relative_intensity": null, "raman_active": true, "kinetic_energy": "Cl 99%"}, {"frequency_cm-1": 238, "symmetry": "B2g", "relative_intensity": null, "raman_active": true, "kinetic_energy": "Cl 92%"}, {"frequency_cm-1": 260, "symmetry": "B1u (∥ c)", "relative_intensity": 23, "raman_active": false, "kinetic_energy": "Ni 62%, Cl 38%"}, {"frequency_cm-1": 264, "symmetry": "B3u (∥ a)", "relative_intensity": 8, "raman_active": false, "kinetic_energy": "Ni 59%, Cl 25%"}, {"frequency_cm-1": 286, "symmetry": "B1g", "relative_intensity": null, "raman_active": true, "kinetic_energy": "N 71%, C 22%", "motion": "bends C₆H₄N₂S groups"}, {"frequency_cm-1": 305, "symmetry": "Au", "relative_intensity": null, "raman_active": false, "kinetic_energy": "N 69%, C 21%", "motion": "bends C₆H₄N₂S groups"}, {"frequency_cm-1": 414, "symmetry": "B3g", "relative_intensity": null, "raman_active": true, "kinetic_energy": "C 53%, H 25%, N 17%", "motion": "bends C₆H₄N₂S groups"}, {"frequency_cm-1": 418, "symmetry": "B2u (∥ b)", "relative_intensity": 18, "raman_active": false, "kinetic_energy": "C 54%, H 24%, N 18%", "motion": "bends C₆H₄N₂S groups"}, {"frequency_cm-1": 422, "symmetry": "B3u (∥ a)", "relative_intensity": 30, "raman_active": false, "kinetic_energy": "C 50%, S 25%, N 16%", "motion": "bends C₆H₄N₂S groups"}, {"frequency_cm-1": 428, "symmetry": "B2g", "relative_intensity": null, "raman_active": true, "kinetic_energy": "C 53%, S 21%, N 16%", "motion": "bends C₆H₄N₂S groups"}, {"frequency_cm-1": 506, "symmetry": "Ag", "relative_intensity": null, "raman_active": true, "kinetic_energy": "C 55%, S 37%", "motion": "bends C₆H₄N₂S groups"}, {"frequency_cm-1": 509, "symmetry": "B1u (∥ c)", "relative_intensity": 0, "raman_active": false, "kinetic_energy": "C 55%, S 37%", "motion": "bends C₆H₄N₂S groups"}, {"frequency_cm-1": 529, "symmetry": "B3g", "relative_intensity": null, "raman_active": true, "kinetic_energy": "N 54%, C 26%", "motion": "bends C₆H₄N₂S groups"}, {"frequency_cm-1": 535, "symmetry": "B2u (∥ b)", "relative_intensity": 0, "raman_active": false, "kinetic_energy": "N 55%, C 26%", "motion": "bends C₆H₄N₂S groups"}, {"frequency_cm-1": 548, "symmetry": "B1g", "relative_intensity": null, "raman_active": true, "kinetic_energy": "C 65%, H 22%", "motion": "bends C₆H₄N₂S groups"}, {"frequency_cm-1": 549, "symmetry": "Au", "relative_intensity": null, "raman_active": false, "kinetic_energy": "C 64%, H 22%", "motion": "bends C₆H₄N₂S groups"}, {"frequency_cm-1": 608, "symmetry": "B2g", "relative_intensity": null, "raman_active": true, "kinetic_energy": "C 73%, N 17%", "motion": "bends C₆H₄N₂S groups"}, {"frequency_cm-1": 609, "symmetry": "B3u (∥ a)", "relative_intensity": 2, "raman_active": false, "kinetic_energy": "C 73%, N 17%", "motion": "bends C₆H₄N₂S groups"}, {"frequency_cm-1": 678, "symmetry": "B1u (∥ c)", "relative_intensity": 2, "raman_active": false, "kinetic_energy": "C 64%, S 23%", "motion": "bends C₆H₄N₂S groups"}, {"frequency_cm-1": 678, "symmetry": "Ag", "relative_intensity": null, "raman_active": true, "kinetic_energy": "C 62%, S 24%", "motion": "bends C₆H₄N₂S groups"}, {"frequency_cm-1": 734, "symmetry": "B3g", "relative_intensity": null, "raman_active": true, "kinetic_energy": "H 69%, C 30%", "motion": "bends C₆H₄N₂S groups"}, {"frequency_cm-1": 741, "symmetry": "B2u (∥ b)", "relative_intensity": 93, "raman_active": false, "kinetic_energy": "H 71%, C 28%", "motion": "bends C₆H₄N₂S groups"}, {"frequency_cm-1": 772, "symmetry": "B1g", "relative_intensity": null, "raman_active": true, "kinetic_energy": "C 69%, H 28%", "motion": "bends C₆H₄N₂S groups"}, {"frequency_cm-1": 775, "symmetry": "Au", "relative_intensity": null, "raman_active": false, "kinetic_energy": "C 71%, H 25%", "motion": "bends C₆H₄N₂S groups"}, {"frequency_cm-1": 846, "symmetry": "B1g", "relative_intensity": null, "raman_active": true, "kinetic_energy": "H 52%, C 46%", "motion": "bends C₆H₄N₂S groups"}, {"frequency_cm-1": 852, "symmetry": "Au", "relative_intensity": null, "raman_active": false, "kinetic_energy": "H 56%, C 42%", "motion": "bends C₆H₄N₂S groups"}, {"frequency_cm-1": 866, "symmetry": "Ag", "relative_intensity": null, "raman_active": true, "kinetic_energy": "N 61%, C 33%", "motion": "stretches C–C"}, {"frequency_cm-1": 867, "symmetry": "B1u (∥ c)", "relative_intensity": 20, "raman_active": false, "kinetic_energy": "N 62%, C 31%", "motion": "stretches Ni–N"}, {"frequency_cm-1": 888, "symmetry": "B3u (∥ a)", "relative_intensity": 42, "raman_active": false, "kinetic_energy": "N 52%, C 29%"}, {"frequency_cm-1": 889, "symmetry": "B2g", "relative_intensity": null, "raman_active": true, "kinetic_energy": "N 51%, C 31%"}, {"frequency_cm-1": 911, "symmetry": "Ag", "relative_intensity": null, "raman_active": true, "kinetic_energy": "N 76%", "motion": "stretches N–S symmetrically"}, {"frequency_cm-1": 916, "symmetry": "B1u (∥ c)", "relative_intensity": 0, "raman_active": false, "kinetic_energy": "N 76%", "motion": "stretches N–S symmetrically"}, {"frequency_cm-1": 945, "symmetry": "B3u (∥ a)", "relative_intensity": 22, "raman_active": false, "kinetic_energy": "N 45%, C 40%"}, {"frequency_cm-1": 945, "symmetry": "B2g", "relative_intensity": null, "raman_active": true, "kinetic_energy": "N 45%, C 39%"}, {"frequency_cm-1": 958, "symmetry": "B2u (∥ b)", "relative_intensity": 0, "raman_active": false, "kinetic_energy": "H 73%, C 27%", "motion": "bends C₆H₄N₂S groups"}, {"frequency_cm-1": 960, "symmetry": "B3g", "relative_intensity": null, "raman_active": true, "kinetic_energy": "H 73%, C 27%", "motion": "bends C₆H₄N₂S groups"}, {"frequency_cm-1": 995, "symmetry": "Au", "relative_intensity": null, "raman_active": false, "kinetic_energy": "H 73%, C 27%", "motion": "bends C₆H₄N₂S groups"}, {"frequency_cm-1": 998, "symmetry": "B1g", "relative_intensity": null, "raman_active": true, "kinetic_energy": "H 73%, C 27%", "motion": "bends C₆H₄N₂S groups"}, {"frequency_cm-1": 1025, "symmetry": "B1u (∥ c)", "relative_intensity": 0, "raman_active": false, "kinetic_energy": "C 58%, H 41%", "motion": "stretches C–C"}, {"frequency_cm-1": 1032, "symmetry": "Ag", "relative_intensity": null, "raman_active": true, "kinetic_energy": "C 59%, H 40%", "motion": "stretches C–C"}, {"frequency_cm-1": 1163, "symmetry": "B3u (∥ a)", "relative_intensity": 1, "raman_active": false, "kinetic_energy": "H 69%, C 28%", "motion": "bends C₆H₄N₂S groups"}, {"frequency_cm-1": 1163, "symmetry": "B2g", "relative_intensity": null, "raman_active": true, "kinetic_energy": "H 65%, C 30%", "motion": "bends C₆H₄N₂S groups"}, {"frequency_cm-1": 1179, "symmetry": "B1u (∥ c)", "relative_intensity": 11, "raman_active": false, "kinetic_energy": "H 83%", "motion": "bends C₆H₄N₂S groups"}, {"frequency_cm-1": 1185, "symmetry": "Ag", "relative_intensity": null, "raman_active": true, "kinetic_energy": "H 81%", "motion": "bends C₆H₄N₂S groups"}, {"frequency_cm-1": 1264, "symmetry": "B3u (∥ a)", "relative_intensity": 0, "raman_active": false, "kinetic_energy": "C 50%, H 38%"}, {"frequency_cm-1": 1273, "symmetry": "B2g", "relative_intensity": null, "raman_active": true, "kinetic_energy": "C 47%, H 42%", "motion": "bends C₆H₄N₂S groups"}, {"frequency_cm-1": 1310, "symmetry": "B1u (∥ c)", "relative_intensity": 0, "raman_active": false, "kinetic_energy": "C 57%, N 24%, H 18%", "motion": "stretches C–N"}, {"frequency_cm-1": 1312, "symmetry": "Ag", "relative_intensity": null, "raman_active": true, "kinetic_energy": "C 56%, N 23%, H 20%", "motion": "stretches C–N"}, {"frequency_cm-1": 1357, "symmetry": "B3u (∥ a)", "relative_intensity": 0, "raman_active": false, "kinetic_energy": "C 42%, H 39%, N 18%"}, {"frequency_cm-1": 1358, "symmetry": "B2g", "relative_intensity": null, "raman_active": true, "kinetic_energy": "C 43%, H 39%, N 18%"}, {"frequency_cm-1": 1395, "symmetry": "B1u (∥ c)", "relative_intensity": 0, "raman_active": false, "kinetic_energy": "C 86%", "motion": "stretches C–C antisymmetrically"}, {"frequency_cm-1": 1396, "symmetry": "Ag", "relative_intensity": null, "raman_active": true, "kinetic_energy": "C 87%", "motion": "stretches C–C antisymmetrically"}, {"frequency_cm-1": 1466, "symmetry": "B1u (∥ c)", "relative_intensity": 18, "raman_active": false, "kinetic_energy": "C 68%, H 31%", "motion": "stretches C–C"}, {"frequency_cm-1": 1470, "symmetry": "Ag", "relative_intensity": null, "raman_active": true, "kinetic_energy": "C 66%, H 33%", "motion": "stretches C–C"}, {"frequency_cm-1": 1508, "symmetry": "B3u (∥ a)", "relative_intensity": 23, "raman_active": false, "kinetic_energy": "C 71%, H 24%"}, {"frequency_cm-1": 1510, "symmetry": "B2g", "relative_intensity": null, "raman_active": true, "kinetic_energy": "C 71%, H 24%"}, {"frequency_cm-1": 1568, "symmetry": "B1u (∥ c)", "relative_intensity": 37, "raman_active": false, "kinetic_energy": "C 88%", "motion": "stretches C–C"}, {"frequency_cm-1": 1569, "symmetry": "Ag", "relative_intensity": null, "raman_active": true, "kinetic_energy": "C 88%", "motion": "stretches C–C"}, {"frequency_cm-1": 1629, "symmetry": "B3u (∥ a)", "relative_intensity": 0, "raman_active": false, "kinetic_energy": "C 89%", "motion": "stretches C–C"}, {"frequency_cm-1": 1631, "symmetry": "B2g", "relative_intensity": null, "raman_active": true, "kinetic_energy": "C 88%", "motion": "stretches C–C"}, {"frequency_cm-1": 3177, "symmetry": "B3u (∥ a)", "relative_intensity": 0, "raman_active": false, "kinetic_energy": "H 92%", "motion": "stretches C–H"}, {"frequency_cm-1": 3177, "symmetry": "B2g", "relative_intensity": null, "raman_active": true, "kinetic_energy": "H 92%", "motion": "stretches C–H"}, {"frequency_cm-1": 3187, "symmetry": "B1u (∥ c)", "relative_intensity": 5, "raman_active": false, "kinetic_energy": "H 92%", "motion": "stretches C–H"}, {"frequency_cm-1": 3187, "symmetry": "Ag", "relative_intensity": null, "raman_active": true, "kinetic_energy": "H 92%", "motion": "stretches C–H"}, {"frequency_cm-1": 3226, "symmetry": "B2g", "relative_intensity": null, "raman_active": true, "kinetic_energy": "H 92%", "motion": "stretches C–H"}, {"frequency_cm-1": 3226, "symmetry": "Ag", "relative_intensity": null, "raman_active": true, "kinetic_energy": "H 92%", "motion": "stretches C–H"}, {"frequency_cm-1": 3227, "symmetry": "B3u (∥ a)", "relative_intensity": 1, "raman_active": false, "kinetic_energy": "H 92%", "motion": "stretches C–H"}, {"frequency_cm-1": 3228, "symmetry": "B1u (∥ c)", "relative_intensity": 0, "raman_active": false, "kinetic_energy": "H 92%", "motion": "stretches C–H"}]}, "ground_state": {"method": "r²SCAN+rVV10", "program": "dft", "energy_above_hull_meV_per_atom": 249, "magnetic_order": "antiferromagnetic"}, "notes_on_the_results": {"notes": ["The second strongest line, at 741 cm⁻¹, is 93% as strong as the strongest, so a small error could make them change places.", "The Born charges, as means over directions and each element's atoms, are 1.67 for Ni, −0.02 for C, −0.44 for N, 0.15 for H, 0.87 for S and −1.07 for Cl. A line's dipole needn't follow from the mean Born charges, since their principal values run from 1.10 to 2.31 for Ni, from −0.34 to 0.37 for C, from −0.82 to −0.11 for N, from 0.11 to 1.70 for S and from −1.46 to −0.86 for Cl.", "The lowest vibration at Γ, at 18 cm⁻¹, is too near zero to tell whether the crystal would distort."]}, "run_times": {"this_property": ["r²SCAN+rVV10 finite-difference Γ-point phonons with their ground state (32 atoms, 48 k-points, spin-polarised): 16 min on 16 vCPUs (AMD EPYC).", "r²SCAN+rVV10 single point with Berry-phase polarisation, 34 runs (32 atoms, 96 k-points, spin-polarised): 16 to 46 s each on 16 vCPUs (AMD EPYC), summing to 18 min.", "HSE06 single point (32 atoms, 12 k-points, spin-polarised): 33 s on 16 vCPUs (AMD EPYC).", "HSE06 DFPT permittivity and Born charges with their ground state (32 atoms, 12 k-points, further k-points of its own for the field's response, spin-polarised): 5.3 min on 32 vCPUs (AMD EPYC).", "Together these used 12 vCPU-hours."]}}